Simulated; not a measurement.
{"formula": "Cs2RbAg3P2", "space_group": "R-3m", "property": "orbital make-up of the electronic states", "method": {"name": "r²SCAN+rVV10, with Löwdin's projections of the states", "program": "our DFT code", "known_error": "In our tests on 61 crystals, our DFT code and VASP agreed within 0.05 eV on a centre and 1 point on a share nine times in ten, but another choice of orbitals often changes a share by 10 to 60% of itself, and typically moves a centre by 0.1 eV, or by 0.3 for an early metal's d and 0.7 for a metal's p."}, "notes": ["Our DFT code projects the states on free atoms' orbitals, made orthogonal by Löwdin's method, and our own script averages over energy, so counts and shares are approximate.", "A shell's centre is the mean energy of the middle 80% of its filled states, over all its element's atoms, and its marks are the means around their 10% and 90% points. Its count includes its share of the bonds, so a formally empty shell has one too.", "Energies are from the valence-band top, and states are counted down to −12 eV, or −17 for Cs 5p, Rb 4p and P 3p. A shell may have gaps between its marks, so its centre is a mean and needn't be a level. Weight in a distant band can pull a mark far out, and the centre too.", "The shares of the highest filled and the lowest empty state are means over any states that are degenerate with them. Those within 0.3 eV can differ, since a flatter band nearby can outweigh that state.", "The empty d shell of Cs isn't projected on, so the other atoms' shares take in part of that weight.", "These states are calculated without spin–orbit coupling, which would split Cs 5p and Rb 4p.", "The remaining notes are on the crystal's structure and ground state.", "The gap in r²SCAN+rVV10 is typically 20 to 30% too narrow, by our tests."], "caution": "Some of these results are doubtful; see the notes after them.", "structure": {"cell": {"a": 6.269, "c": 21.303}, "sites": [["Cs", "6c", 0, 0, 0.4071], ["Rb", "3a", 0, 0, 0], ["Ag", "9d", 0.5, 0, 0.5], ["P", "6c", 0, 0, 0.2437]], "relaxed_in": "r²SCAN+rVV10", "starting_structure": "a calculated one, made by putting other elements into a structure from the Materials Project or the Crystallography Open Database and relaxing it with the learned potential PET-OMat"}, "values": {"filled_shells": {"Cs 5p": {"electrons_per_atom": 6.0, "centre_eV": -8.86, "lower_mark_eV": -9.4, "upper_mark_eV": -8.4}, "Rb 4p": {"electrons_per_atom": 6.0, "centre_eV": -12.39, "lower_mark_eV": -12.4, "upper_mark_eV": -12.3}, "Ag 4d": {"electrons_per_atom": 9.8, "centre_eV": -3.86, "lower_mark_eV": -4.7, "upper_mark_eV": -3.0}, "P 3p": {"electrons_per_atom": 4.4, "centre_eV": -1.26, "lower_mark_eV": -4.5, "upper_mark_eV": -0.2}}, "shares_within_0.3_eV_of_the_valence_band_top_percent": {"P 3p": 72, "Ag 4d": 14, "the rest": 14}, "shares_within_0.3_eV_of_the_conduction_band_bottom_percent": {"P 3p": 8, "Ag 4d": 1, "the rest": 91}, "shares_of_the_highest_filled_state_percent": {"P 3p": 84, "Ag 4d": 11, "the rest": 5}, "shares_of_the_lowest_empty_state_percent": {"P 3p": 21, "the rest": 79}}, "ground_state": {"method": "r²SCAN+rVV10", "program": "our DFT code", "energy_above_hull_meV_per_atom": 33, "magnetic_order": "none"}, "notes_on_the_results": {"notes": ["The highest energy at which Cs 5p holds most of the states is −8.25 eV, and the next band begins 3.20 eV above that. The highest energy at which Rb 4p holds most of the states is −12.25 eV, and the next band begins 2.00 eV above that.", "The rest of the states lies in shells that aren't named, such as most elements' outer s, or in no orbital, as between the atoms. At the conduction-band bottom it is so large that the named shells are a poor description. Most metals' empty p shells aren't projected on, so their neighbours' counts and shares take in part of that weight."]}, "run_times": {"this_property": ["Our DFT code, r²SCAN+rVV10 single point with density of states (8 atoms, 5×5×5 k-mesh, 11×11×11 k-mesh for the density of states): 36 s on 16 vCPUs (Intel Xeon)."]}}